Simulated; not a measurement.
{"material": "amorphous Be₀.₆P₀.₄O₁.₆ on SiGe₃", "family": "amorphous insulators on silicon, germanium and other cubic channels", "design": {"channel": "SiGe3", "host": "Be", "guest": "P", "share": 0.4, "nitrogen": 0}, "what": "one periodic stack of amorphous Be₀.₆P₀.₄O₁.₆ and SiGe₃(001), with two interfaces", "formula": "Be33Ge64O104P22Si24", "method": "A stack is periodic, with two abrupt interfaces on SiGe₃(001), and has no native oxide, interlayer, hydrogen or fixed charge. The insulator has just enough extra anions to take the electrons of the faces' cut bonds. The channel is an unstrained, ordered cell of eight atoms, and not a random alloy. The insulator was melted and quenched between the faces by the learned potential PET-MAD, with every mass set to 25 u, under restraints that keep the channel whole, its back bonds free of anions, the anions apart and the film unpolarised. Then r²SCAN relaxed it for up to about eight steps at one k-point, with the channel's inner planes held, and lined up the two sides by the potentials at their atoms. The insulator's edges are medians over 6 cells of the glass alone, which PET-MAD quenched and r²SCAN relaxed. They are from PBE0 with 1/ε∞ of exact exchange, in one snapshot of PET-MAD's zero-point and 300 K vibrations. The channel's edges are HSE06's at r²SCAN's lattice, with the valence edge raised as spin–orbit coupling raises r²SCAN's. The code is our DFT code, but for the channel's lattice and spin–orbit shift and the glass's ε∞, which are VASP's.", "check_against_measurements": {"summary": "This method failed its check, against internal photoemission from one group on 12 channels and photoemission from seven groups on silicon. Between channels, a change in the insulator's conduction edge over the channel's valence edge was 0.68 eV off (root mean square), where 0.5 was allowed and predicting no change gives 0.70. A change of insulator was 0.69 eV off for electrons, against 0.64, and 0.87 for holes, against 0.92. Without silica, both were about twice as far off as predicting no change. Against internal photoemission, the conduction edges of insulators other than silica lay 0.5 eV too low on silicon, on average, and 0.5 eV too high on germanium. Barriers for holes were 0.7 eV too high on average, and Al₂O₃'s and HfO₂'s on silicon 0.9 to 2.3 eV too high. Nine of the alloy channels weren't compared, SiGe among them. The channel's gap, which the barrier for electrons subtracts, is unchecked, as are the density, the permittivity and the bonds.", "properties": {}}, "caveats": ["The potential feels no long-range field, and it sets where the ions near the interface end up, and so the interface's dipole. Melting eight pairs again in r²SCAN moved their mean barriers by up to 0.7 eV, and the standard errors leave that out.", "A stack has a gap if r²SCAN gives it over 0.3 eV at its one k-point. The others are averaged in, and the mean is unsound if they are the majority.", "By our own rule, a cell is partly crystallised if its cations' strongest Bragg peak is over half a perfect crystal's. Glassy ones have 0.15 to 0.4 of it, and some lie between.", "The hybrid's gaps of these glasses can miss those of real films by about 2 eV either way. Silica's is 9.9 eV against a measured 8.9 (Afanas'ev and Stesmans, 2000)."], "this_stack": {"electron_barrier_ev": 5.186, "hole_barrier_ev": 3.487, "r2scan_gap_at_one_k_point_ev": 0.629}, "mean_of_all_stacks": {"electron_barrier_ev": 4.428, "hole_barrier_ev": 4.246, "percent_with_a_gap": 80.0}, "partly_crystallised": false, "strongest_bragg_peak_of_the_cations": 0.185, "mean_atom_of_the_channel_faces": {"bonds_to_insulator_anions": 2.125, "bonds_to_insulator_cations": 0.062, "bonds_along_the_face": 0.0, "share_with_under_four_bonds": 0.0}, "largest_force_left_ev_angstrom": 0.184, "quench_ps": 14.4, "structure_from_learned_potential": {"lattice_angstrom": [[11.229, 0.0, 0.0], [0.0, 11.229, 0.0], [0.0, 0.0, 31.855]], "sites_fractional": [["Ge", 0.983, 0.9746, 0.4322], ["Ge", 0.2694, 0.2844, 0.4491], ["Ge", 0.0177, 0.5229, 0.4342], ["Ge", 0.2182, 0.7377, 0.437], ["Ge", 0.5137, 0.0167, 0.4398], ["Ge", 0.7202, 0.2332, 0.4443], ["Ge", 0.487, 0.4825, 0.4395], ["Ge", 0.7595, 0.7979, 0.4496], ["Ge", 0.3684, 0.1322, 0.399], ["Ge", 0.3683, 0.6227, 0.3974], ["Ge", 0.8619, 0.125, 0.3973], ["Ge", 0.8605, 0.6356, 0.3966], ["Si", 0.1322, 0.3764, 0.396], ["Si", 0.1271, 0.876, 0.3895], ["Si", 0.629, 0.3761, 0.3958], ["Si", 0.6275, 0.88, 0.3954], ["Si", 0.254, 0.0046, 0.3527], ["Si", 0.2502, 0.4981, 0.3522], ["Si", 0.7477, 0.9989, 0.3517], ["Si", 0.7506, 0.4992, 0.3532], ["Ge", 0.0003, 0.2493, 0.3551], ["Ge", 0.9972, 0.7476, 0.3512], ["Ge", 0.4993, 0.2514, 0.3539], ["Ge", 0.5009, 0.7495, 0.3547], ["Ge", 0.1264, 0.1236, 0.3084], ["Ge", 0.3736, 0.3764, 0.3084], ["Ge", 0.1264, 0.6236, 0.3084], ["Ge", 0.3736, 0.8764, 0.3084], ["Ge", 0.6264, 0.1236, 0.3084], ["Ge", 0.8736, 0.3764, 0.3084], ["Ge", 0.6264, 0.6236, 0.3084], ["Ge", 0.8736, 0.8764, 0.3084], ["Ge", 0.0014, 0.9986, 0.2634], ["Ge", 0.2486, 0.2514, 0.2634], ["Ge", 0.0014, 0.4986, 0.2634], ["Ge", 0.2486, 0.7514, 0.2634], ["Ge", 0.5014, 0.9986, 0.2634], ["Ge", 0.7486, 0.2514, 0.2634], ["Ge", 0.5014, 0.4986, 0.2634], ["Ge", 0.7486, 0.7514, 0.2634], ["Ge", 0.3736, 0.1236, 0.2193], ["Ge", 0.3736, 0.6236, 0.2193], ["Ge", 0.8736, 0.1236, 0.2193], ["Ge", 0.8736, 0.6236, 0.2193], ["Si", 0.1264, 0.3764, 0.2193], ["Si", 0.1264, 0.8764, 0.2193], ["Si", 0.6264, 0.3764, 0.2193], ["Si", 0.6264, 0.8764, 0.2193], ["Si", 0.2486, 0.9986, 0.1763], ["Si", 0.2486, 0.4986, 0.1763], ["Si", 0.7486, 0.9986, 0.1763], ["Si", 0.7486, 0.4986, 0.1763], ["Ge", 0.0014, 0.2514, 0.1763], ["Ge", 0.0014, 0.7514, 0.1763], ["Ge", 0.5014, 0.2514, 0.1763], ["Ge", 0.5014, 0.7514, 0.1763], ["Ge", 0.1264, 0.1236, 0.1322], ["Ge", 0.3736, 0.3764, 0.1322], ["Ge", 0.1264, 0.6236, 0.1322], ["Ge", 0.3736, 0.8764, 0.1322], ["Ge", 0.6264, 0.1236, 0.1322], ["Ge", 0.8736, 0.3764, 0.1322], ["Ge", 0.6264, 0.6236, 0.1322], ["Ge", 0.8736, 0.8764, 0.1322], ["Ge", 0.0078, 0.9961, 0.0872], ["Ge", 0.2412, 0.2563, 0.0886], ["Ge", 0.0041, 0.4949, 0.0845], ["Ge", 0.2524, 0.7485, 0.0854], ["Ge", 0.5017, 0.9974, 0.0872], ["Ge", 0.7522, 0.2508, 0.0862], ["Ge", 0.5019, 0.5015, 0.0883], ["Ge", 0.7477, 0.7523, 0.0878], ["Ge", 0.3716, 0.1308, 0.0498], ["Ge", 0.3682, 0.6098, 0.0417], ["Ge", 0.8758, 0.1163, 0.0435], ["Ge", 0.8711, 0.6225, 0.0444], ["Si", 0.1289, 0.3709, 0.038], ["Si", 0.1482, 0.8895, 0.0422], ["Si", 0.6386, 0.3924, 0.0458], ["Si", 0.6226, 0.8727, 0.043], ["Si", 0.2657, 0.0301, 0.9974], ["Si", 0.28, 0.4596, 0.9954], ["Si", 0.765, 0.9747, 0.0027], ["Si", 0.7331, 0.5269, 0.9973], ["Ge", 0.0193, 0.2139, 0.9961], ["Ge", 0.9944, 0.7726, 0.0094], ["Ge", 0.4929, 0.2727, 0.0131], ["Ge", 0.5148, 0.7236, 0.0011], ["O", 0.3586, 0.4828, 0.8248], ["Be", 0.3779, 0.2066, 0.7891], ["O", 0.4413, 0.8548, 0.6182], ["Be", 0.7421, 0.2098, 0.6076], ["Be", 0.0975, 0.3769, 0.8948], ["O", 0.2657, 0.9729, 0.6407], ["O", 0.7061, 0.4925, 0.5287], ["O", 0.8204, 0.0272, 0.8393], ["Be", 0.4462, 0.3167, 0.721], ["O", 0.6425, 0.8342, 0.6915], ["Be", 0.1818, 0.5036, 0.7125], ["O", 0.3296, 0.2627, 0.7421], ["P", 0.5189, 0.5864, 0.6236], ["Be", 0.9261, 0.098, 0.6381], ["Be", 0.8021, 0.4932, 0.68], ["O", 0.5619, 0.4591, 0.8548], ["O", 0.7188, 0.9069, 0.5727], ["O", 0.2424, 0.7863, 0.9505], ["O", 0.0135, 0.7575, 0.9534], ["O", 0.1192, 0.626, 0.4562], ["Be", 0.8972, 0.4828, 0.923], ["Be", 0.6643, 0.9389, 0.7244], ["O", 0.0586, 0.4415, 0.5549], ["P", 0.9005, 0.6503, 0.6232], ["O", 0.2709, 0.2163, 0.8232], ["O", 0.5428, 0.9007, 0.7522], ["O", 0.4668, 0.77, 0.9501], ["P", 0.3714, 0.7706, 0.587], ["Be", 0.7322, 0.98, 0.8077], ["O", 0.1483, 0.108, 0.9806], ["P", 0.1187, 0.4091, 0.603], ["Be", 0.8739, 0.7049, 0.7128], ["O", 0.87, 0.2159, 0.6262], ["O", 0.536, 0.5692, 0.485], ["O", 0.171, 0.484, 0.8763], ["O", 0.8924, 0.2244, 0.8657], ["O", 0.0385, 0.244, 0.5182], ["P", 0.9147, 0.9276, 0.7454], ["P", 0.386, 0.9349, 0.6558], ["P", 0.2901, 0.2222, 0.8701], ["Be", 0.0383, 0.7979, 0.8166], ["O", 0.0256, 0.0522, 0.4802], ["O", 0.7455, 0.6433, 0.4721], ["P", 0.8405, 0.693, 0.874], ["O", 0.4983, 0.6694, 0.727], ["Be", 0.1211, 0.8319, 0.9359], ["O", 0.1468, 0.4684, 0.7923], ["O", 0.425, 0.5777, 0.6592], ["P", 0.1099, 0.1224, 0.5086], ["O", 0.2, 0.3848, 0.4951], ["P", 0.4219, 0.5707, 0.7107], ["O", 0.5491, 0.0866, 0.9129], ["Be", 0.096, 0.9556, 0.8684], ["O", 0.1968, 0.3778, 0.6956], ["P", 0.6472, 0.1351, 0.9402], ["O", 0.6337, 0.1632, 0.6314], ["Be", 0.6884, 0.7697, 0.6548], ["O", 0.9751, 0.3738, 0.9174], ["O", 0.0604, 0.5558, 0.7275], ["Be", 0.6794, 0.8361, 0.533], ["O", 0.7375, 0.223, 0.9254], ["O", 0.8044, 0.4461, 0.7247], ["O", 0.9903, 0.8965, 0.7827], ["O", 0.865, 0.873, 0.9884], ["O", 0.6113, 0.1282, 0.4593], ["Be", 0.1532, 0.6537, 0.6145], ["O", 0.3624, 0.0054, 0.9629], ["O", 0.77, 0.2897, 0.4907], ["O", 0.9142, 0.8322, 0.7109], ["O", 0.0293, 0.6963, 0.6284], ["O", 0.7258, 0.6487, 0.853], ["O", 0.2253, 0.1568, 0.4859], ["O", 0.9233, 0.7657, 0.8466], ["P", 0.8076, 0.5241, 0.7639], ["Be", 0.2959, 0.8684, 0.8442], ["O", 0.7136, 0.308, 0.5747], ["P", 0.0569, 0.5575, 0.7758], ["O", 0.4694, 0.0445, 0.6573], ["O", 0.9463, 0.9093, 0.5758], ["O", 0.5172, 0.2396, 0.6912], ["Be", 0.078, 0.0801, 0.9354], ["O", 0.5871, 0.1811, 0.9818], ["Be", 0.002, 0.1469, 0.754], ["O", 0.3959, 0.3198, 0.8774], ["O", 0.8158, 0.7869, 0.6274], ["O", 0.1086, 0.2269, 0.7453], ["O", 0.0931, 0.955, 0.9182], ["O", 0.9064, 0.5857, 0.8926], ["O", 0.0381, 0.0654, 0.8512], ["P", 0.075, 0.3804, 0.5121], ["O", 0.2205, 0.5142, 0.9554], ["O", 0.3661, 0.8701, 0.8907], ["O", 0.0547, 0.0594, 0.6281], ["O", 0.3862, 0.8221, 0.545], ["O", 0.9133, 0.8431, 0.45], ["O", 0.9699, 0.1639, 0.9453], ["O", 0.5994, 0.9784, 0.8196], ["Be", 0.8929, 0.2519, 0.9127], ["O", 0.1793, 0.2605, 0.8951], ["O", 0.9825, 0.4378, 0.483], ["O", 0.444, 0.6495, 0.588], ["O", 0.3294, 0.104, 0.888], ["Be", 0.7288, 0.3534, 0.5298], ["O", 0.2475, 0.7484, 0.6026], ["O", 0.3928, 0.8578, 0.6937], ["O", 0.7777, 0.9428, 0.7599], ["O", 0.8089, 0.4755, 0.9605], ["O", 0.9296, 0.1701, 0.7927], ["P", 0.21, 0.2554, 0.7159], ["O", 0.8007, 0.776, 0.911], ["P", 0.3524, 0.7674, 0.9222], ["O", 0.708, 0.8834, 0.4906], ["O", 0.253, 0.8184, 0.4804], ["O", 0.1285, 0.0552, 0.5486], ["Be", 0.8866, 0.8124, 0.9429], ["O", 0.8577, 0.6219, 0.6721], ["O", 0.9296, 0.5029, 0.7885], ["Be", 0.0504, 0.0005, 0.5848], ["Be", 0.5152, 0.8063, 0.7156], ["Be", 0.6798, 0.4064, 0.6065], ["Be", 0.2236, 0.4822, 0.8318], ["O", 0.4558, 0.9514, 0.4835], ["Be", 0.1754, 0.077, 0.6494], ["Be", 0.3637, 0.8684, 0.4996], ["O", 0.0051, 0.4161, 0.6296], ["P", 0.4889, 0.9642, 0.7917], ["P", 0.8289, 0.9078, 0.6], ["O", 0.9581, 0.0439, 0.7247], ["O", 0.1897, 0.5231, 0.6115], ["P", 0.4538, 0.394, 0.8377], ["O", 0.404, 0.3621, 0.4613], ["O", 0.3914, 0.8858, 0.8103], ["O", 0.2902, 0.5854, 0.7187], ["O", 0.076, 0.6786, 0.7936], ["O", 0.4721, 0.4504, 0.7217], ["O", 0.5551, 0.4669, 0.6076], ["P", 0.9197, 0.1208, 0.8371], ["O", 0.1829, 0.2965, 0.599], ["O", 0.7176, 0.0213, 0.9577], ["O", 0.623, 0.662, 0.6358], ["O", 0.6525, 0.0674, 0.7038], ["O", 0.387, 0.3649, 0.9856], ["P", 0.6572, 0.6011, 0.5071], ["O", 0.7734, 0.4216, 0.6414], ["O", 0.4797, 0.3027, 0.8039], ["O", 0.8098, 0.6552, 0.7513], ["O", 0.2237, 0.1609, 0.6825], ["P", 0.5763, 0.1313, 0.6726], ["Be", 0.2439, 0.5487, 0.9094], ["Be", 0.8883, 0.3471, 0.6313], ["O", 0.3378, 0.6485, 0.8999], ["Be", 0.6647, 0.5361, 0.836], ["O", 0.7098, 0.4893, 0.7933], ["O", 0.8253, 0.0027, 0.6332], ["O", 0.638, 0.7027, 0.5379], ["Be", 0.4149, 0.0341, 0.9172], ["O", 0.63, 0.6221, 0.9859], ["O", 0.158, 0.8554, 0.8445], ["O", 0.4365, 0.083, 0.7789]]}, "structure_after_r2scan": {"lattice_angstrom": [[11.229, 0.0, 0.0], [0.0, 11.229, 0.0], [0.0, 0.0, 31.855]], "sites_fractional": [["Ge", 0.9761, 0.9686, 0.4324], ["Ge", 0.2636, 0.279, 0.4473], ["Ge", 0.0213, 0.5138, 0.4338], ["Ge", 0.217, 0.7317, 0.4414], ["Ge", 0.51, 0.0101, 0.4348], ["Ge", 0.7161, 0.2231, 0.4454], ["Ge", 0.4823, 0.477, 0.4388], ["Ge", 0.74, 0.8096, 0.45], ["Ge", 0.3654, 0.1305, 0.397], ["Ge", 0.3654, 0.6214, 0.3993], ["Ge", 0.861, 0.1227, 0.3984], ["Ge", 0.8736, 0.6171, 0.3928], ["Si", 0.1321, 0.3725, 0.3932], ["Si", 0.1297, 0.8733, 0.3936], ["Si", 0.6276, 0.3713, 0.3981], ["Si", 0.6261, 0.877, 0.391], ["Si", 0.2502, 0.0013, 0.3526], ["Si", 0.2508, 0.4997, 0.3519], ["Si", 0.7496, 0.9998, 0.351], ["Si", 0.7438, 0.4939, 0.353], ["Ge", 0.997, 0.2464, 0.3542], ["Ge", 0.9998, 0.7509, 0.352], ["Ge", 0.4991, 0.2513, 0.3536], ["Ge", 0.4962, 0.745, 0.3538], ["Ge", 0.1264, 0.1236, 0.3084], ["Ge", 0.3736, 0.3764, 0.3084], ["Ge", 0.1264, 0.6236, 0.3084], ["Ge", 0.3736, 0.8764, 0.3084], ["Ge", 0.6264, 0.1236, 0.3084], ["Ge", 0.8736, 0.3764, 0.3084], ["Ge", 0.6264, 0.6236, 0.3084], ["Ge", 0.8736, 0.8764, 0.3084], ["Ge", 0.0014, 0.9986, 0.2634], ["Ge", 0.2486, 0.2514, 0.2634], ["Ge", 0.0014, 0.4986, 0.2634], ["Ge", 0.2486, 0.7514, 0.2634], ["Ge", 0.5014, 0.9986, 0.2634], ["Ge", 0.7486, 0.2514, 0.2634], ["Ge", 0.5014, 0.4986, 0.2634], ["Ge", 0.7486, 0.7514, 0.2634], ["Ge", 0.3736, 0.1236, 0.2193], ["Ge", 0.3736, 0.6236, 0.2193], ["Ge", 0.8736, 0.1236, 0.2193], ["Ge", 0.8736, 0.6236, 0.2193], ["Si", 0.1264, 0.3764, 0.2193], ["Si", 0.1264, 0.8764, 0.2193], ["Si", 0.6264, 0.3764, 0.2193], ["Si", 0.6264, 0.8764, 0.2193], ["Si", 0.2486, 0.9986, 0.1763], ["Si", 0.2486, 0.4986, 0.1763], ["Si", 0.7486, 0.9986, 0.1763], ["Si", 0.7486, 0.4986, 0.1763], ["Ge", 0.0014, 0.2514, 0.1763], ["Ge", 0.0014, 0.7514, 0.1763], ["Ge", 0.5014, 0.2514, 0.1763], ["Ge", 0.5014, 0.7514, 0.1763], ["Ge", 0.1264, 0.1236, 0.1322], ["Ge", 0.3736, 0.3764, 0.1322], ["Ge", 0.1264, 0.6236, 0.1322], ["Ge", 0.3736, 0.8764, 0.1322], ["Ge", 0.6264, 0.1236, 0.1322], ["Ge", 0.8736, 0.3764, 0.1322], ["Ge", 0.6264, 0.6236, 0.1322], ["Ge", 0.8736, 0.8764, 0.1322], ["Ge", 0.007, 0.9972, 0.0876], ["Ge", 0.2441, 0.2539, 0.0881], ["Ge", 0.0004, 0.4984, 0.0846], ["Ge", 0.2481, 0.7525, 0.0857], ["Ge", 0.5005, 0.9987, 0.0884], ["Ge", 0.7497, 0.2537, 0.0871], ["Ge", 0.4992, 0.5023, 0.0885], ["Ge", 0.7496, 0.7498, 0.0876], ["Ge", 0.3791, 0.1321, 0.0476], ["Ge", 0.3632, 0.6135, 0.0428], ["Ge", 0.874, 0.1193, 0.0455], ["Ge", 0.8722, 0.6268, 0.0405], ["Si", 0.1234, 0.3701, 0.0399], ["Si", 0.1461, 0.8948, 0.0403], ["Si", 0.6336, 0.3911, 0.0454], ["Si", 0.618, 0.8699, 0.0455], ["Si", 0.267, 0.0355, 0.9966], ["Si", 0.2678, 0.4665, 0.9984], ["Si", 0.7541, 0.9823, 0.0082], ["Si", 0.7251, 0.5269, 0.998], ["Ge", 0.0203, 0.2111, 0.9977], ["Ge", 0.9894, 0.7871, 0.0055], ["Ge", 0.489, 0.2802, 0.0079], ["Ge", 0.5095, 0.7239, 0.0025], ["O", 0.3454, 0.4854, 0.8283], ["Be", 0.3554, 0.2079, 0.7901], ["O", 0.4468, 0.8772, 0.6199], ["Be", 0.7474, 0.2263, 0.6128], ["Be", 0.0867, 0.3661, 0.8988], ["O", 0.2724, 0.0028, 0.6371], ["O", 0.7208, 0.4838, 0.5167], ["O", 0.8103, 0.0437, 0.8412], ["Be", 0.428, 0.3322, 0.7284], ["O", 0.6353, 0.853, 0.6926], ["Be", 0.1688, 0.5234, 0.7119], ["O", 0.308, 0.2696, 0.7447], ["P", 0.5296, 0.599, 0.6229], ["Be", 0.9266, 0.1113, 0.635], ["Be", 0.8011, 0.5077, 0.68], ["O", 0.551, 0.453, 0.8559], ["O", 0.7165, 0.8926, 0.574], ["O", 0.2294, 0.802, 0.9505], ["O", 0.0037, 0.7926, 0.949], ["O", 0.1123, 0.6204, 0.4573], ["Be", 0.8874, 0.4788, 0.9266], ["Be", 0.6571, 0.9523, 0.7274], ["O", 0.0506, 0.4368, 0.5509], ["P", 0.9109, 0.6687, 0.6269], ["O", 0.2507, 0.2204, 0.8257], ["O", 0.5341, 0.9099, 0.7542], ["O", 0.4524, 0.7623, 0.9517], ["P", 0.3802, 0.7929, 0.5883], ["Be", 0.7216, 0.9943, 0.8098], ["O", 0.159, 0.1254, 0.9808], ["P", 0.1219, 0.4255, 0.5987], ["Be", 0.8794, 0.708, 0.7171], ["O", 0.8779, 0.2344, 0.63], ["O", 0.5317, 0.5612, 0.4848], ["O", 0.1634, 0.4678, 0.8799], ["O", 0.9142, 0.228, 0.8682], ["O", 0.033, 0.233, 0.5173], ["P", 0.906, 0.9275, 0.7498], ["P", 0.3889, 0.9639, 0.6553], ["P", 0.2819, 0.2148, 0.8717], ["Be", 0.0251, 0.7923, 0.8224], ["O", 0.0109, 0.0351, 0.4832], ["O", 0.7294, 0.6485, 0.4631], ["P", 0.8303, 0.6898, 0.8798], ["O", 0.4815, 0.6862, 0.7211], ["Be", 0.1158, 0.8616, 0.9317], ["O", 0.1336, 0.4592, 0.795], ["O", 0.439, 0.5608, 0.657], ["P", 0.1019, 0.1101, 0.5073], ["O", 0.1947, 0.3717, 0.4932], ["P", 0.4071, 0.5839, 0.7068], ["O", 0.5518, 0.0651, 0.9105], ["Be", 0.0959, 0.9705, 0.8645], ["O", 0.185, 0.3949, 0.6982], ["P", 0.6338, 0.1397, 0.9371], ["O", 0.6391, 0.2053, 0.6411], ["Be", 0.6902, 0.7861, 0.6584], ["O", 0.9685, 0.3721, 0.9227], ["O", 0.053, 0.571, 0.7332], ["Be", 0.6797, 0.8261, 0.5343], ["O", 0.7416, 0.2019, 0.9206], ["O", 0.789, 0.4565, 0.7238], ["O", 0.9753, 0.8807, 0.7863], ["O", 0.8502, 0.8863, 0.9881], ["O", 0.6014, 0.1205, 0.4576], ["Be", 0.1586, 0.6736, 0.6124], ["O", 0.3623, 0.0088, 0.9616], ["O", 0.7686, 0.2634, 0.4936], ["O", 0.9035, 0.8383, 0.7134], ["O", 0.0398, 0.7136, 0.6326], ["O", 0.7222, 0.6358, 0.8575], ["O", 0.2098, 0.1414, 0.48], ["O", 0.9111, 0.7686, 0.8538], ["P", 0.7957, 0.5276, 0.7647], ["Be", 0.2902, 0.8671, 0.8458], ["O", 0.7226, 0.3161, 0.5754], ["P", 0.0449, 0.5525, 0.781], ["O", 0.4763, 0.0705, 0.6559], ["O", 0.9447, 0.9102, 0.5758], ["O", 0.5059, 0.2551, 0.7002], ["Be", 0.0989, 0.1171, 0.9292], ["O", 0.5559, 0.2346, 0.9602], ["Be", 0.9846, 0.1583, 0.7555], ["O", 0.3809, 0.3171, 0.879], ["O", 0.8233, 0.8071, 0.6336], ["O", 0.085, 0.2429, 0.744], ["O", 0.1043, 0.9869, 0.9133], ["O", 0.9029, 0.5887, 0.8996], ["O", 0.0339, 0.064, 0.8389], ["P", 0.069, 0.3683, 0.5101], ["O", 0.2065, 0.5218, 0.9585], ["O", 0.3646, 0.8705, 0.8921], ["O", 0.0526, 0.0653, 0.6265], ["O", 0.4028, 0.8454, 0.5463], ["O", 0.8959, 0.8362, 0.4443], ["O", 0.9717, 0.1636, 0.9474], ["O", 0.5876, 0.9947, 0.8204], ["Be", 0.8895, 0.2455, 0.9152], ["O", 0.1688, 0.238, 0.9005], ["O", 0.9777, 0.4204, 0.479], ["O", 0.4524, 0.6722, 0.5903], ["O", 0.3323, 0.0971, 0.8848], ["Be", 0.7343, 0.3468, 0.529], ["O", 0.2541, 0.7696, 0.6014], ["O", 0.3874, 0.8902, 0.694], ["O", 0.7692, 0.9504, 0.7633], ["O", 0.7886, 0.4656, 0.96], ["O", 0.9058, 0.1892, 0.7924], ["P", 0.1914, 0.2703, 0.717], ["O", 0.7805, 0.7717, 0.9157], ["P", 0.3388, 0.7697, 0.9238], ["O", 0.6987, 0.8881, 0.4932], ["O", 0.2485, 0.7934, 0.489], ["O", 0.1299, 0.049, 0.5478], ["Be", 0.8702, 0.8293, 0.9422], ["O", 0.8674, 0.6321, 0.6746], ["O", 0.9158, 0.4948, 0.7891], ["Be", 0.0508, 0.9985, 0.5849], ["Be", 0.5057, 0.8249, 0.7149], ["Be", 0.6897, 0.4205, 0.6048], ["Be", 0.2104, 0.4726, 0.8346], ["O", 0.4414, 0.9195, 0.4701], ["Be", 0.172, 0.0942, 0.648], ["Be", 0.3614, 0.8576, 0.5003], ["O", 0.0132, 0.4347, 0.6275], ["P", 0.4772, 0.9714, 0.7933], ["P", 0.827, 0.9138, 0.5999], ["O", 0.9573, 0.0427, 0.7314], ["O", 0.187, 0.5448, 0.6005], ["P", 0.4395, 0.394, 0.8393], ["O", 0.3999, 0.3541, 0.4587], ["O", 0.3856, 0.8865, 0.8122], ["O", 0.2743, 0.6094, 0.7054], ["O", 0.0625, 0.6651, 0.8049], ["O", 0.439, 0.4687, 0.728], ["O", 0.5724, 0.4914, 0.5997], ["P", 0.9148, 0.1304, 0.8354], ["O", 0.1908, 0.3153, 0.5967], ["O", 0.6793, 0.048, 0.9721], ["O", 0.6283, 0.6748, 0.6396], ["O", 0.6472, 0.0839, 0.7085], ["O", 0.3749, 0.3743, 0.9873], ["P", 0.6588, 0.5939, 0.5017], ["O", 0.7807, 0.4402, 0.6399], ["O", 0.4599, 0.305, 0.8041], ["O", 0.8073, 0.6596, 0.7542], ["O", 0.2061, 0.1796, 0.6823], ["P", 0.5741, 0.1571, 0.6788], ["Be", 0.2268, 0.5486, 0.9119], ["Be", 0.8968, 0.3658, 0.6319], ["O", 0.3143, 0.6533, 0.901], ["Be", 0.6554, 0.5311, 0.8378], ["O", 0.6946, 0.4951, 0.7932], ["O", 0.8167, 0.0272, 0.6252], ["O", 0.6478, 0.6902, 0.5348], ["Be", 0.4134, 0.019, 0.9145], ["O", 0.6217, 0.6219, 0.9866], ["O", 0.1517, 0.856, 0.8469], ["O", 0.4145, 0.0852, 0.7805]]}, "definitions": "The barrier for holes is the channel's valence edge less the insulator's, and that for electrons is the insulator's conduction edge less the channel's. By our own rule, the glass's valence edge passes over one filled level for every 20 anions, which in oxides usually puts it 0.2 to 0.7 eV under the highest, and with nitrogen can put it further. Its conduction edge passes over up to as many empty levels that are spread over fewer than ten atoms.", "run_times": ["r²SCAN and HSE06 on the channel's crystal in our DFT code (8 atoms): 227 s on 16 vCPUs (AMD EPYC).", "melt, quench and vibrations of the glass with PET-MAD, 6 runs (130 atoms): 2,276 to 2,643 s each on 4 vCPUs (Intel Xeon).", "r²SCAN relaxation of the glass in our DFT code, 6 runs (130 atoms): 268 to 477 s each on 16 vCPUs (Intel Xeon).", "levels of the glass in our DFT code, once with HSE06 and twice with dielectric-dependent PBE0, 6 runs (130 atoms): 238 to 381 s each on 16 vCPUs (AMD EPYC, Intel Xeon).", "melt and quench of the insulator on the channel with PET-MAD, 10 runs (247 atoms): 961 to 1,421 s each on 16 vCPUs (AMD EPYC, Intel Xeon).", "r²SCAN relaxation of the stack in our DFT code, 10 runs (247 atoms): 267 to 644 s each on 16 vCPUs (Intel Xeon)."]}